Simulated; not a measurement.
{"formula": "Ca2MgSe3", "space_group": "Immm", "property": "elastic stiffness", "method": {"name": "r²SCAN, from the stresses under strains of about 1% with the atoms relaxed, at 0 K", "program": "dft", "known_error": "In our tests of r²SCAN on semiconductors and insulators without moments, the bulk modulus was typically 6% from the measured one (167 crystals), and the shear modulus 4%, mostly too high (57)."}, "notes": ["The constants are the independent ones, in Voigt's notation, with x along a and y in the plane of a and b.", "The first three moduli are a polycrystal's, as Hill's means of Reuss's and Voigt's bounds, and they give the sound speeds and the Debye temperature. The hydrostatic bulk modulus is a single crystal's, in the limit of zero pressure. The minimum conductivity is Cahill's estimate of what vibrations alone would carry in the same solid fully disordered, at high temperature, and isn't the crystal's.", "An elastically stable crystal can still have unstable vibrations.", "The remaining notes are on the crystal's structure and ground state.", "The gap in r²SCAN is typically 20 to 30% too narrow, by our tests."], "structure": {"cell": {"a": 4.074, "b": 5.842, "c": 12.25}, "sites": [["Ca", "4i", 0, 0, 0.3323], ["Mg", "2a", 0, 0, 0], ["Se", "2d", 0.5, 0, 0.5], ["Se", "4j", 0.5, 0, 0.1553]], "relaxed_in": "r²SCAN", "starting_structure": "a calculated one from the Alexandria database"}, "values": {"bulk_modulus_GPa": 55.4, "shear_modulus_GPa": 36.7, "young_modulus_GPa": 90.2, "poisson_ratio": 0.23, "elastically_stable": true, "elastic_constants_GPa": {"C11": 107, "C12": 24.8, "C13": 37.0, "C22": 112, "C23": 24.4, "C33": 107, "C44": 31.9, "C55": 40.8, "C66": 32.5}, "density_g_per_cm3": 3.89, "hydrostatic_bulk_modulus_GPa": 55.4, "bulk_modulus_bounds_GPa": [55.4, 55.4], "shear_modulus_bounds_GPa": [36.3, 37.1], "universal_anisotropy_index": 0.1, "bulk_over_shear_modulus": 1.51, "young_moduli_along_x_y_z_GPa": [91.6, 104, 91.9], "linear_compressibilities_along_x_y_z_per_TPa": [5.85, 6.33, 5.87], "longitudinal_sound_speed_km_per_s": 5.18, "transverse_sound_speed_km_per_s": 3.07, "mean_sound_speed_km_per_s": 3.4, "debye_temperature_K": 350, "minimum_lattice_thermal_conductivity_W_per_m_K": 0.75}, "ground_state": {"method": "r²SCAN", "program": "dft", "energy_above_hull_meV_per_atom": 35, "magnetic_order": "none"}, "run_times": {"this_property": ["r²SCAN relaxation in a fixed cell for the elastic constants, 6 runs (6 atoms, 128 k-points, 3 steps): 13 to 15 s each on 4 vCPUs (AMD EPYC), summing to 86 s."]}}